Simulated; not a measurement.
{"material": "amorphous SiO₂/largely crystalline HfO₂ with an oxide layer of 75% Ti and 25% Ga", "family": "dipole layers between amorphous silica and largely crystalline hafnia", "design": {"dopant": "Ga", "codopant": "Ti", "share": 75}, "added_cations_1e14_per_cm2": {"Ga": 1.81, "Ti": 5.44}, "method": "Learned potentials made this structure. NEP89 quenched the two films, and PET-MAD relaxed them, and then, with every mass set to 25 u, melted the middle of the stack at 5000 K, held it at 3200 K for 4.5 ps, cooled it to 1400 K in 9 ps and then to 100 K, and relaxed it. r²SCAN at 500 eV (PAW, Γ point, dipole correction) then relaxed it for up to 12 steps, towards 0.12 eV/Å. Atoms tagged 0 stayed where the potentials put them, and those tagged 2 moved as one body. The undoped stacks' and crystalline oxides' values were calculated beforehand in the DFT code, with the same PAW files. A threshold shift is the vacuum step of a blank, which is the same stack with a layer of HfO₂, less this stack's.", "check_against_measurements": "This method missed its check: for six elements, differences between mean shifts were 0.32 V off, where 0.25 was allowed and predicting no change gives 0.44. That supports a large change's direction, and not its size. The other quantities are unchecked. No measured shift was compared for Ga. Measured with Ti alone, in other stacks: about +0.25 V for 1 nm of its oxide (Maeng et al., Applied Physics Letters 96, 082905, 2010).", "limits": "There is no silicon channel, gate metal or fixed charge, and the layer was put at the interface by hand. The potentials have no explicit long-range electrostatics. PET-MAD's energies favour large dipoles more than r²SCAN's do, so it probably exaggerates differences between layers. The slab's free faces can set its gap. The melt's height is fixed by an assumed volume for each oxide, which the added thickness mostly repeats.", "note": "This is one small glass. Its step scatters from glass to glass by 0.6 to 1.2 V, depending on the layer, so only the mean of many is a prediction. A state's shares are as the DFT code divides it among the atoms, and another division would give other shares.", "zero_of_the_shifts": "The blank only adds HfO₂ to HfO₂, which should shift nothing, yet its vacuum step lies 0.26 ± 0.05 V from that of the stack with no layer, for an unknown cause. So the zero of these shifts is unsure by about that much, and those from the blank were mostly more negative than the measured ones.", "threshold_shift_of_all_cells_V": {"mean": 0.003, "standard_error": 0.065, "cells": 126, "mean_from_the_stack_with_no_layer": 0.259}, "r2SCAN": {"vacuum_step_hafnia_less_silica_eV": -1.242, "slab_gap_eV": 3.228, "highest_filled_state_shares": {"O": 0.95, "Si": 0.01, "Hf": 0.01, "Ti": 0.01, "Ga": 0.03}, "lowest_empty_state_shares": {"O": 0.19, "Si": 0.0, "Hf": 0.04, "Ti": 0.77, "Ga": 0.0}, "threshold_shift_V": -0.153, "largest_force_left_eV_per_angstrom": 0.12, "dopants": {"Ga": {"effective_coordination_number": 4.16, "oxygen_bond_angstrom": 1.866, "share_of_its_oxygens_on_Si": 0.5, "share_of_its_oxygens_on_Hf": 0.38}, "Ti": {"effective_coordination_number": 4.08, "oxygen_bond_angstrom": 1.86, "share_of_its_oxygens_on_Si": 0.17, "share_of_its_oxygens_on_Hf": 0.74}}, "Si_O_Si_bridges": 44, "oxygens_on_one_Si": 8, "O_O_bonds": 0}, "structure_from_the_learned_potentials": {"cell_angstrom": [10.5, 10.5, 29.0], "elements": "O O Si O Si O O O O O Si Si O O O O O O O Si O O Si O O O O O Si O O O O Si O Si O Si O O Si O O O Si O O O Si O Si Si Si Si Si O O O O O O O O O Si Si Si Si O Si O Si O O O Hf O O O O O O O Hf Hf O O O O O Hf Hf O O O O O O Hf Hf O O Hf O Hf O O Hf Hf O Hf Hf O O Hf O Hf O O Hf O O O O O O Hf O Hf O O Hf O O O Hf O Hf Hf O O Hf Hf O O O Ti O O Ti O Ti O Ga Ga O O Ti O O O O O Ti Ti O O", "tags": "11101100100001111100010011001010101110101001101101000000001100000111111121221212111222211121221111211111122112211222122221212222112211121122211211111111111111111111111", "positions_angstrom": [[3.546, 3.247, 11.235], [10.303, 4.032, 9.442], [2.1, 0.574, 9.575], [2.556, 7.418, 8.778], [0.192, 2.945, 10.601], [5.18, 3.558, 14.958], [2.048, 0.667, 7.951], [3.734, 3.728, 6.017], [1.574, 9.588, 9.892], [0.396, 8.59, 7.733], [4.088, 7.032, 8.427], [5.14, 9.681, 6.898], [4.251, 5.845, 7.34], [2.733, 1.462, 13.137], [6.595, 9.988, 12.682], [8.025, 3.837, 12.484], [0.089, 7.534, 10.152], [10.266, 7.318, 12.842], [7.866, 5.01, 7.628], [4.957, 4.532, 6.702], [5.914, 10.472, 8.1], [8.277, 10.494, 9.333], [1.022, 4.642, 8.591], [4.654, 8.32, 7.637], [6.872, 1.487, 10.851], [6.209, 9.035, 10.201], [7.579, 8.41, 7.929], [7.849, 2.363, 8.367], [9.398, 5.397, 15.935], [9.134, 9.117, 5.856], [9.3, 5.439, 17.61], [1.551, 3.405, 7.679], [7.196, 4.158, 9.992], [1.189, 8.236, 9.081], [8.216, 8.297, 11.606], [9.514, 7.287, 11.398], [5.402, 7.718, 12.17], [7.139, 3.821, 8.447], [3.386, 5.749, 11.82], [9.204, 5.132, 5.485], [2.532, 4.502, 11.153], [6.347, 9.361, 5.823], [3.873, 10.435, 6.225], [2.219, 4.997, 9.626], [6.64, 8.674, 11.707], [7.524, 7.031, 5.742], [6.055, 5.369, 11.836], [1.22, 1.797, 10.131], [2.306, 0.413, 6.367], [3.466, 0.742, 10.493], [7.704, 5.474, 6.08], [7.001, 9.549, 8.923], [0.225, 5.644, 5.873], [2.143, 3.384, 6.137], [7.676, 8.526, 6.303], [5.615, 3.677, 7.918], [6.231, 4.824, 5.673], [2.024, 1.841, 5.634], [4.836, 6.626, 9.801], [9.32, 2.097, 10.731], [0.423, 7.21, 5.417], [0.58, 5.734, 7.466], [1.295, 9.807, 5.701], [1.266, 4.502, 5.308], [0.193, 8.676, 6.141], [4.868, 6.357, 11.414], [7.529, 4.849, 11.401], [8.118, 1.547, 9.783], [8.721, 5.912, 11.108], [6.557, 1.109, 12.373], [5.046, 1.659, 12.636], [3.576, 1.722, 11.795], [9.183, 6.884, 21.857], [3.844, 5.74, 16.268], [7.433, 9.636, 23.631], [5.686, 8.347, 23.251], [4.011, 0.297, 19.99], [2.187, 4.364, 21.668], [0.611, 8.38, 19.558], [3.937, 1.954, 23.69], [0.044, 5.717, 19.97], [3.755, 5.527, 19.994], [7.368, 2.822, 19.824], [9.189, 3.105, 23.255], [0.435, 0.52, 22.157], [5.691, 4.355, 21.671], [0.439, 1.954, 23.684], [1.614, 8.61, 14.632], [0.473, 0.348, 20.042], [7.453, 10.448, 19.915], [9.184, 8.348, 23.25], [9.361, 9.553, 19.571], [3.93, 9.638, 23.625], [7.434, 7.196, 23.678], [0.86, 3.216, 19.428], [2.26, 0.783, 18.265], [5.733, 8.069, 18.095], [7.859, 1.132, 16.171], [7.435, 5.764, 22.151], [7.527, 1.521, 18.189], [5.844, 3.032, 17.709], [1.959, 5.948, 18.069], [5.548, 9.506, 19.539], [7.47, 1.52, 13.647], [2.276, 9.642, 19.525], [3.932, 7.198, 23.677], [3.935, 4.393, 23.623], [0.392, 1.74, 18.003], [2.081, 4.662, 16.317], [0.43, 9.639, 23.622], [3.933, 5.767, 22.151], [7.318, 7.615, 16.864], [5.71, 0.432, 18.104], [7.439, 1.952, 23.692], [3.936, 0.52, 22.163], [0.437, 4.394, 23.619], [3.911, 6.857, 18.333], [5.689, 9.606, 21.673], [2.186, 6.886, 21.853], [5.689, 3.102, 23.258], [2.188, 1.634, 21.869], [0.702, 3.11, 16.545], [5.685, 6.88, 21.861], [0.279, 8.332, 16.728], [2.182, 9.61, 21.667], [9.187, 4.359, 21.668], [2.188, 3.106, 23.253], [5.688, 1.631, 21.876], [4.094, 1.694, 18.069], [9.318, 0.353, 18.099], [9.186, 1.634, 21.871], [7.436, 0.517, 22.164], [7.478, 5.395, 20.01], [5.443, 5.495, 18.202], [3.029, 3.531, 17.766], [2.184, 8.35, 23.247], [8.677, 7.994, 18.422], [5.834, 4.123, 19.601], [0.434, 5.769, 22.145], [7.44, 4.392, 23.626], [9.179, 9.609, 21.671], [9.122, 4.262, 19.534], [0.152, 6.9, 18.303], [0.435, 7.198, 23.673], [4.026, 2.923, 19.875], [2.492, 3.357, 14.781], [10.343, 7.964, 14.575], [8.878, 6.917, 15.498], [3.86, 8.251, 19.841], [5.427, 4.724, 16.404], [0.485, 5.685, 15.58], [1.664, 9.379, 16.238], [0.965, 0.601, 16.064], [0.993, 2.101, 14.917], [8.689, 3.023, 13.912], [2.785, 8.688, 17.616], [6.958, 9.101, 15.667], [7.87, 10.457, 14.888], [1.065, 3.896, 11.661], [9.402, 9.493, 14.502], [9.124, 2.826, 18.129], [6.594, 5.976, 15.997], [8.648, 4.154, 15.326], [3.991, 2.262, 14.538], [2.554, 4.013, 19.6], [10.209, 2.113, 13.716], [3.954, 1.31, 16.025]]}, "structure_after_r2SCAN": {"cell_angstrom": [10.5, 10.5, 29.0], "elements": "O O Si O Si O O O O O Si Si O O O O O O O Si O O Si O O O O O Si O O O O Si O Si O Si O O Si O O O Si O O O Si O Si Si Si Si Si O O O O O O O O O Si Si Si Si O Si O Si O O O Hf O O O O O O O Hf Hf O O O O O Hf Hf O O O O O O Hf Hf O O Hf O Hf O O Hf Hf O Hf Hf O O Hf O Hf O O Hf O O O O O O Hf O Hf O O Hf O O O Hf O Hf Hf O O Hf Hf O O O Ti O O Ti O Ti O Ga Ga O O Ti O O O O O Ti Ti O O", "tags": "11101100100001111100010011001010101110101001101101000000001100000111111121221212111222211121221111211111122112211222122221212222112211121122211211111111111111111111111", "positions_angstrom": [[3.538, 3.238, 11.215], [10.319, 4.018, 9.459], [2.074, 0.568, 9.562], [2.556, 7.418, 8.778], [0.185, 2.941, 10.646], [5.462, 3.533, 14.672], [2.048, 0.667, 7.951], [3.734, 3.728, 6.017], [1.541, 9.593, 9.896], [0.396, 8.59, 7.733], [4.088, 7.032, 8.427], [5.14, 9.681, 6.898], [4.251, 5.845, 7.34], [2.681, 1.4, 13.043], [6.594, 9.99, 12.65], [8.191, 3.945, 12.387], [0.077, 7.524, 10.092], [10.31, 7.214, 12.707], [7.866, 5.01, 7.628], [4.957, 4.532, 6.702], [5.914, 10.472, 8.1], [8.297, 10.472, 9.312], [1.022, 4.642, 8.591], [4.654, 8.32, 7.637], [6.833, 1.462, 10.744], [6.216, 9.024, 10.197], [7.579, 8.41, 7.929], [7.849, 2.363, 8.367], [9.549, 5.414, 15.677], [9.134, 9.117, 5.856], [9.395, 5.457, 17.342], [1.551, 3.405, 7.679], [7.122, 4.134, 9.989], [1.189, 8.236, 9.081], [8.236, 8.324, 11.629], [9.495, 7.282, 11.31], [5.412, 7.712, 12.172], [7.139, 3.821, 8.447], [3.396, 5.743, 11.821], [9.204, 5.132, 5.485], [2.537, 4.513, 11.14], [6.347, 9.361, 5.823], [3.873, 10.435, 6.225], [2.235, 4.998, 9.611], [6.651, 8.653, 11.697], [7.524, 7.031, 5.742], [6.056, 5.36, 11.848], [1.236, 1.796, 10.177], [2.306, 0.413, 6.367], [3.476, 0.719, 10.418], [7.704, 5.474, 6.08], [7.001, 9.549, 8.923], [0.225, 5.644, 5.873], [2.143, 3.384, 6.137], [7.676, 8.526, 6.303], [5.615, 3.677, 7.918], [6.231, 4.824, 5.673], [2.024, 1.841, 5.634], [4.844, 6.622, 9.8], [9.314, 2.072, 10.699], [0.423, 7.21, 5.417], [0.58, 5.734, 7.466], [1.295, 9.807, 5.701], [1.266, 4.502, 5.308], [0.193, 8.676, 6.141], [4.874, 6.352, 11.413], [7.525, 4.885, 11.341], [8.132, 1.527, 9.743], [8.621, 5.995, 10.904], [6.552, 1.09, 12.259], [5.02, 1.591, 12.524], [3.531, 1.695, 11.708], [9.363, 6.886, 21.504], [4.015, 5.73, 15.946], [7.613, 9.638, 23.277], [5.866, 8.349, 22.897], [4.173, 0.318, 19.632], [2.368, 4.366, 21.314], [0.789, 8.362, 19.189], [4.117, 1.956, 23.336], [0.233, 5.709, 19.62], [4.017, 5.535, 19.647], [7.545, 2.852, 19.479], [9.369, 3.107, 22.902], [0.615, 0.522, 21.803], [5.871, 4.357, 21.317], [0.619, 1.956, 23.331], [1.766, 8.623, 14.308], [0.657, 0.331, 19.69], [7.643, 10.469, 19.56], [9.364, 8.35, 22.896], [9.547, 9.556, 19.212], [4.11, 9.64, 23.272], [7.614, 7.198, 23.324], [1.067, 3.205, 19.028], [2.424, 0.714, 17.865], [5.894, 8.095, 17.791], [8.028, 1.186, 15.854], [7.615, 5.767, 21.797], [7.712, 1.531, 17.871], [5.99, 3.042, 17.408], [2.166, 5.864, 17.817], [5.725, 9.536, 19.203], [7.541, 1.554, 13.432], [2.436, 9.626, 19.18], [4.112, 7.2, 23.323], [4.115, 4.395, 23.269], [0.575, 1.734, 17.557], [2.255, 4.64, 16.0], [0.611, 9.641, 23.268], [4.113, 5.769, 21.797], [7.466, 7.568, 16.599], [5.887, 0.449, 17.774], [7.619, 1.954, 23.338], [4.116, 0.522, 21.809], [0.617, 4.396, 23.265], [4.105, 6.878, 18.028], [5.869, 9.608, 21.319], [2.366, 6.888, 21.499], [5.869, 3.104, 22.904], [2.368, 1.636, 21.515], [0.903, 3.073, 16.097], [5.865, 6.882, 21.507], [0.445, 8.402, 16.398], [2.362, 9.612, 21.314], [9.367, 4.361, 21.314], [2.368, 3.108, 22.9], [5.868, 1.633, 21.522], [4.259, 1.695, 17.801], [9.511, 0.341, 17.727], [9.366, 1.636, 21.518], [7.617, 0.519, 21.81], [7.647, 5.414, 19.67], [5.707, 5.56, 17.836], [3.2, 3.507, 17.417], [2.364, 8.352, 22.893], [8.867, 7.98, 18.098], [5.989, 4.156, 19.247], [0.614, 5.771, 21.792], [7.62, 4.394, 23.272], [9.359, 9.611, 21.317], [9.276, 4.262, 19.195], [0.352, 6.876, 17.953], [0.616, 7.2, 23.319], [4.173, 2.957, 19.536], [2.738, 3.459, 14.417], [10.47, 8.025, 14.362], [9.032, 6.932, 15.249], [4.037, 8.27, 19.522], [5.614, 4.776, 16.065], [0.646, 5.75, 15.444], [1.874, 9.4, 15.903], [1.16, 0.606, 15.65], [1.278, 2.039, 14.4], [8.817, 2.978, 13.733], [2.949, 8.612, 17.287], [7.12, 9.1, 15.465], [7.975, 10.443, 14.631], [1.079, 3.932, 11.66], [9.524, 9.543, 14.208], [9.326, 2.82, 17.79], [6.727, 6.027, 15.56], [8.83, 4.142, 15.111], [4.21, 2.326, 14.321], [2.692, 4.069, 19.218], [10.349, 2.148, 13.345], [4.126, 1.331, 15.75]]}, "run_times": ["melt and quench of 2 cells with the learned potential PET-MAD, 64 runs (167 atoms): 2,525 to 5,817 s each on 4 vCPUs (AMD EPYC, Intel Xeon).", "r²SCAN relaxation, 128 runs (167 atoms): 104 to 1,191 s each on 16 vCPUs (AMD EPYC, Intel Xeon).", "HSE06 single point, 4 runs (167 atoms): 773 to 1,158 s each on 16 vCPUs (Intel Xeon)."]}